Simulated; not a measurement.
{"material": "amorphous HfO₂ on monolayer MoTe₂", "family": "amorphous insulators on monolayer channels", "design": {"channel": "MoTe2", "host": "Hf", "guest": null, "share": 0.3, "nitrogen": 0}, "what": "band alignment of amorphous HfO₂ and monolayer MoTe₂, as the mean of 16 stacks", "method": "A stack is periodic, with one perfect trigonal prismatic sheet of 12 formula units between the two faces of a film of the insulator. The film was melted and quenched alone by the learned potential PET-MAD, with every mass set to 25 u, and four hydrogens on each face, which extra anions balance (two H₂O in an oxide). Restraints kept it within 21 Å, the anions apart, and each hydrogen on an anion near its face. That potential, with D3's dispersion, laid the sheet on the film and set the stack's height. Then r²SCAN+rVV10 relaxed its atoms for up to about eight steps at Γ, and r²SCAN at one other k-point lined up the sheet and the film's middle by the potentials at their atoms. The insulator's edges are medians over 6 cells of the glass alone, which PET-MAD quenched and r²SCAN relaxed. They are from PBE0 with 1/ε∞ of exact exchange, in one snapshot of PET-MAD's zero-point and 300 K vibrations. The sheet is cut from the 2H crystal, as r²SCAN+rVV10 relaxes that. Its edges are the free sheet's in HSE06, each moved as spin–orbit coupling moves r²SCAN's. The code is our DFT code, but for the crystal, the spin–orbit shifts and the glass's ε∞, which are VASP's. The optical permittivity is from r²SCAN in VASP.", "check_against_measurements": {"summary": "This method failed its check, against 20 barriers for holes by photoemission on MoS₂ and WS₂ of one or more layers. A change of insulator was 1.31 eV off (root mean square), where 0.5 was allowed and predicting no change gives 1.28. The values were 1.0 eV off, and the worst, one each of TiO₂ and ZnO, 2.5 eV. Three changes of channel on silica were 0.95 eV off, against 0.57. Six conduction edges by internal photoemission were from 0.4 eV too low to 1.4 eV too high. These figures are from before hydrogen was tethered to the anions in the melt. The channel's gap, which the barrier for electrons subtracts, is unchecked, as are the density, the permittivity and the bonds.", "properties": {}}, "caveats": ["The barriers rest on the dipoles of the film's faces, which the potential and the assumed amount of hydrogen set, and the standard errors leave that out. The potential feels no long-range field, and nothing keeps a film unpolarised. So a stack's barriers are for the film's middle, between faces whose own can differ by 2 eV. An insulator that is grown on a sheet may meet it quite differently, and its screening of the sheet's gap isn't included.", "A stack has a gap if r²SCAN gives it over 0.3 eV at its one k-point. The others are averaged in, and the mean is unsound if they are the majority.", "By our own rule, a cell is partly crystallised if its cations' strongest Bragg peak is over half a perfect crystal's. Glassy ones have 0.15 to 0.4 of it, and some lie between.", "The hybrid's gaps of these glasses can miss those of real films by about 2 eV either way. Silica's is 9.9 eV against a measured 8.9 (Afanas'ev and Stesmans, 2000).", "The quick quench leaves defects in some films, such as molecules of water, or silicon with under four anions."], "percent_of_stacks_with_a_gap": 100.0, "channel_gap_ev": 1.373, "values": {"electron_barrier_ev": 1.716, "hole_barrier_ev": 3.143, "insulator_gap_ev": 6.232, "density_g_cm3": 8.912, "optical_permittivity": 4.128}, "standard_errors_of_sampling": {"electron_barrier_ev": 0.087, "hole_barrier_ev": 0.111, "insulator_gap_ev": 0.142, "density_g_cm3": 0.178, "optical_permittivity": 0.071}, "standard_deviation_between_stacks_ev": 0.259, "with_the_glass_edges_from": {"r2scan": {"electron_barrier_ev": 1.062, "hole_barrier_ev": 2.217}, "hse06": {"electron_barrier_ev": 1.466, "hole_barrier_ev": 2.922}, "dielectric_dependent_pbe0_at_rest": {"electron_barrier_ev": 1.822, "hole_barrier_ev": 3.232}}, "partly_crystallised_but_counted_with_the_rest": {"stacks": "0 of 16", "cells_of_the_glass": "0 of 6"}, "estimate_for_four_sheets": {"how": "No such stack was calculated. Four free sheets' edges are placed by the potentials at their outermost sheet's atoms, in the monolayer's line-up. They are from a 6×6 k-mesh, which can widen the gap by about 0.1 eV.", "electron_barrier_ev": 1.736, "hole_barrier_ev": 3.136, "channel_gap_ev": 1.36}, "definitions": "The barrier for holes is the channel's valence edge less the insulator's, and that for electrons is the insulator's conduction edge less the channel's. By our own rule, the glass's valence edge passes over one filled level for every 20 anions, which in oxides usually puts it 0.2 to 0.7 eV under the highest, and with nitrogen can put it further. Its conduction edge passes over up to as many empty levels that are spread over fewer than ten atoms.", "run_times": ["r²SCAN and HSE06 on the channel in our DFT code, 2 runs (3 to 12 atoms): 17 to 235 s each on 16 vCPUs (AMD EPYC, Intel Xeon).", "melt, quench and vibrations of the glass with PET-MAD, 6 runs (99 atoms): 858 to 1,550 s each on 4 vCPUs (AMD EPYC, Intel Xeon).", "r²SCAN relaxation of the glass in our DFT code, 6 runs (99 atoms): 121 to 575 s each on 16 vCPUs (AMD EPYC, Intel Xeon).", "levels of the glass in our DFT code, once with HSE06 and twice with dielectric-dependent PBE0, 6 runs (99 atoms): 457 to 883 s each on 16 vCPUs (AMD EPYC, Intel Xeon).", "melt and quench of the film with PET-MAD, 16 runs (147 atoms): 1,958 to 2,576 s each on 4 vCPUs (AMD EPYC).", "relaxation of the sheet on the film with PET-MAD and D3, 16 runs (183 atoms): 486 to 861 s each on 4 vCPUs (AMD EPYC).", "r²SCAN+rVV10 relaxation of the stack in our DFT code, 16 runs (183 atoms): 149 to 481 s each on 16 vCPUs (AMD EPYC, Intel Xeon)."]}